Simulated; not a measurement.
{"formula": "Ca3LaTe4", "space_group": "I4/mmm", "property": "Bader charges", "method": {"name": "r²SCAN+rVV10, with Bader's analysis of the density", "program": "our DFT code", "known_error": "In our tests on over 100 crystals, our DFT code's and VASP's mean charges of an element differed by 0.01 e in the median, and by about 0.3 e at most, in perchlorates, where our DFT code's match a calculation with all the electrons."}, "notes": ["A Bader charge is not an oxidation state: in a salt it's usually smaller, and in an alloy it also counts how the atoms share the space.", "Our own script averages the atoms' charges, and gives any maximum of the density on a bond between two like atoms of a non-metal or metalloid to those atoms.", "Electrons between the atoms, as in an electride, count as an atom's unless the density has a maximum there.", "The values leave out spin–orbit coupling."], "values": {"mean_charges_e": {"Ca": 1.45, "La": 1.6, "Te": -1.48}, "mean_basin_volumes_Å3": {"Ca": 14.9, "La": 24.0, "Te": 47.5}}, "structure": {"cell": {"a": 6.372, "c": 12.751}, "sites": [["Ca", "2a", 0, 0, 0], ["Ca", "4d", 0, 0.5, 0.25], ["La", "2b", 0, 0, 0.5], ["Te", "4c", 0, 0.5, 0], ["Te", "4e", 0, 0, 0.2462]], "relaxed_in": "r²SCAN+rVV10", "starting_structure": "a calculated one from the Alexandria database"}, "ground_state": {"method": "r²SCAN+rVV10", "program": "our DFT code", "energy_above_hull_meV_per_atom": 36, "magnetic_order": "none"}, "run_times": {"this_property": ["Our DFT code, r²SCAN+rVV10 single point with Bader charges (8 atoms, 392 k-points): 29 s on 4 vCPUs (Intel Xeon)."]}}